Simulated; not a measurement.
{"formula": "PdSiTe3", "space_group": "C2/m", "property": "relaxed structure and formation energy", "method": {"name": "r²SCAN+rVV10", "program": "dft", "known_error": "On crystals of molecules or chains in our tests, it missed measured formation enthalpies by 0.07 eV per atom and volumes by 3% on average. Its competing phases and elements may have used any of our builds. Put on one zero, their energies agreed within 0.13 meV per atom in nine of ten, but about one magnetic run in fifty ended in another state."}, "notes": ["The values with spin–orbit coupling rest on a further run, with no atom moved. All the others leave it out.", "The hull is built from a list of measured and predicted phases of these elements, in the same method. Most of those were relaxed by a learned potential and then loosely by DFT, which in a few left the potential's cell as it was.", "In our tests the cohesive energies of 22 transition metals missed by 0.4 eV per atom on average, and a compound carries its elements' errors in proportion.", "A label such as Te1 counts that element's sites, in the structure's order.", "The formation energy is relative to fcc Pd (ferromagnetic in r²SCAN+rVV10, unlike the real metal; the moments lower that metal by about 10 meV per Pd atom), diamond Si and trigonal Te.", "Our list of phases has no other structure of this formula, so none was compared.", "Without spin–orbit coupling, a narrow gap in r²SCAN+rVV10 of a compound of Sb, Te, Hg or Tl can be too wide as well as too narrow."], "caution": "Some of these results are doubtful; see the notes after them.", "structure": {"cell": {"a": 15.757, "b": 3.89, "c": 10.029, "beta": 104.39}, "sites": [["Pd", "4i", 0.1143, 0, 0.4699], ["Si", "4i", 0.4118, 0, 0.1977], ["Te", "4i", 0.131, 0, 0.9677], ["Te", "4i", 0.3143, 0, 0.3628], ["Te", "4i", 0.424, 0, 0.7095]], "relaxed_in": "r²SCAN+rVV10", "before_relaxation": {"source": "a guess, made by putting other elements into a structure that a learned potential had relaxed, and scaling its cell", "space_group": "C2/m", "cell": {"a": 17.568, "b": 3.742, "c": 10.896, "beta": 109.81}, "sites": [["Pd", "4i", 0.0992, 0, 0.4845], ["Si", "4i", 0.4244, 0, 0.2144], ["Te", "4i", 0.1154, 0, 0.9355], ["Te", "4i", 0.3412, 0, 0.3494], ["Te", "4i", 0.4308, 0, 0.6866]]}}, "values": {"formation_energy_eV_per_atom": -0.179, "energy_above_hull_meV_per_atom": 75, "cohesive_energy_eV_per_atom": 3.53, "band_gap_eV": 0.79, "gap_is_direct": false, "least_direct_gap_eV": 0.9, "density_g_per_cm3": 5.77, "volume_Å3_per_atom": 29.77, "magnetic_order": "none", "formation_energy_with_spin_orbit_eV_per_atom": -0.169, "band_gap_with_spin_orbit_eV": 0.8, "least_direct_gap_with_spin_orbit_eV": 0.91, "dimensions_of_bonding": 1, "is_polar": false, "nearest_neighbours_Å": {"Si–Te": 2.52, "Pd–Te": 2.62}, "neighbours": {"Pd": "5 Te (2 at 2.62, 2 at 2.63 and 1 at 3.57 Å) [PdTe₄ square, angles 83 to 96°]", "Si": "4 Te (2 at 2.52 and 2 at 2.54 Å) [SiTe₄ tetrahedron, angles 100 to 120°]", "Te1": "2 Si at 2.54 Å (100° apart)", "Te2": "1 Si at 2.52 Å and 3 Pd (2 at 2.63 and 1 at 3.57 Å)", "Te3": "1 Si at 2.52 Å and 2 Pd at 2.62 Å"}, "shortest_distances_of_other_pairs_Å": {"Pd–Pd": 3.8, "Si–Si": 3.89, "Pd–Si": 3.97}, "lowest_mixture_of_other_formulas": [{"formula": "PdTe2", "space_group": "P-3m1", "share_of_atoms": 0.491, "formation_energy_eV_per_atom": -0.349, "structure_is_from": "the Materials Project"}, {"formula": "Si2Te3", "space_group": "P1", "share_of_atoms": 0.455, "formation_energy_eV_per_atom": -0.097, "structure_is_from": "our own calculations"}, {"formula": "Pd2Si", "space_group": "P-62m", "share_of_atoms": 0.054, "formation_energy_eV_per_atom": -0.694, "structure_is_from": "the Materials Project"}], "energy_above_that_mixture_meV_per_atom": 75}, "notes_on_the_results": {"notes": ["DFT reaches this structure both by itself and after a learned potential has taken the relaxation's first steps. No distortion of lower symmetry was looked for, except any that an order of spins or orbitals brings, so the crystal may be unstable against one.", "The crystal's relaxation moved far from the starting structure.", "Through its 5 Te, Pd shares edges with 4 Pd, and corners with 5 Si. Through its 4 Te, Si shares corners with 5 Pd and 2 Si (Si–Te–Si 100°).", "The strongest bonds, judged by their lengths, form chains, and the shortest contact between those is Pd–Te at 3.57 Å.", "No moments survive from a start with parallel spins.", "The band gap is indirect, from the zone-boundary point k = (0, 0, 0.5) to a point near k = (0, 0.22, 0.5). The least direct gap lies at the zone-boundary point k = (0, 0, 0.5). Here k is in the reciprocal axes of the conventional cell."]}, "run_times": {"relaxation_and_ground_state": ["The learned potential PET-MAD, first guess at the structure, which DFT may not use (10 atoms): 16 s on 4 vCPUs (AMD EPYC).", "r²SCAN+rVV10 single point, 3 runs (10 atoms): from 13 s (60 k-points) to 17 s (36 k-points, spin-polarised) on 4 vCPUs (AMD EPYC), summing to 45 s.", "r²SCAN+rVV10 relaxation, 2 runs (10 atoms): 17 s (144 k-points, 5 steps) and 21 s (36 k-points, 9 steps) on 16 vCPUs (AMD EPYC).", "r²SCAN+rVV10 relaxation, 2 runs (10 atoms): 19 s (24 k-points, 8 steps) and 21 s (25 k-points, 6 steps) on 4 vCPUs (AMD EPYC).", "r²SCAN+rVV10 single point with band energies, 2 runs (10 atoms, 96 k-points): 9 s (bands at 15 k-points) and 16 s (bands at 141 k-points) on 16 vCPUs (AMD EPYC).", "r²SCAN+rVV10 single point with band energies (10 atoms, 96 k-points, bands at 10 k-points): 15 s on 4 vCPUs (AMD EPYC).", "r²SCAN+rVV10+SOC single point with band energies (10 atoms, 60 k-points, bands at 12 k-points): 18 s on 16 vCPUs (AMD EPYC).", "Together these used 29 vCPU-minutes."]}}